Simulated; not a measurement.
{"formula": "LaNiAl11", "space_group": "C2/m", "property": "Bader charges", "method": {"name": "r²SCAN, with Bader's analysis of the density", "program": "our DFT code", "known_error": "In our tests on over 100 crystals, our DFT code's and VASP's mean charges of an element differed by 0.01 e in the median, and by about 0.3 e at most, in perchlorates, where our DFT code's match a calculation with all the electrons."}, "notes": ["Sites are numbered by element in the order of the structure's list, and are given only where an element's atoms differ by 0.05 e or more.", "A Bader charge is not an oxidation state: in a salt it's usually smaller, and in an alloy it also counts how the atoms share the space.", "Our own script averages the atoms' charges, and gives any maximum of the density on a bond between two like atoms of a non-metal or metalloid to those atoms.", "Electrons between the atoms, as in an electride, count as an atom's unless the density has a maximum there."], "values": {"mean_charges_e": {"La": 1.27, "Ni": -2.04, "Al": 0.07}, "charges_of_unlike_sites_e": {"Al1": 0.1, "Al2": -0.11, "Al3": -0.03, "Al4": 0.26}, "mean_basin_volumes_Å3": {"La": 22.2, "Ni": 21.1, "Al": 16.1}}, "structure": {"cell": {"a": 5.138, "b": 12.629, "c": 7.2, "beta": 109.41}, "sites": [["La", "2a", 0, 0, 0], ["Ni", "2d", 0, 0.5, 0.5], ["Al", "2c", 0, 0, 0.5], ["Al", "4e", 0.25, 0.25, 0], ["Al", "8j", 0.1093, 0.3908, 0.2367], ["Al", "8j", 0.1834, 0.1749, 0.3601]], "relaxed_in": "r²SCAN", "starting_structure": "a calculated one from the Alexandria database"}, "ground_state": {"method": "r²SCAN", "program": "our DFT code", "energy_above_hull_meV_per_atom": 48, "magnetic_order": "none"}, "run_times": {"this_property": ["Our DFT code, r²SCAN single point with Bader charges (13 atoms, 450 k-points): 23 s on 16 vCPUs (AMD EPYC)."]}}